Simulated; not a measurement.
{"formula": "Li2Ni3SbO8", "space_group": "R-3", "property": "a calculation that gave no result", "of": {"calculation": "magnetocrystalline anisotropy", "settings": {"functional": "r2SCAN", "self-consistent": true}}, "method": {"name": "magnetocrystalline anisotropy, for the crystal as relaxed in r²SCAN+U (U = 2.4 eV on Ni)", "program": "dft"}, "notes": ["The remaining notes are on the crystal's structure and ground state.", "In our tests on oxides, the gap in r²SCAN with a U missed measured ones by 0.5 eV on average, and was about as often too wide as too narrow.", "r²SCAN+U can choose the wrong magnetic order, or give one to a crystal that really has none."], "structure": {"cell": {"a": 5.8, "c": 14.688}, "sites": [["Li", "6c", 0, 0, 0.3718], ["Ni", "9d", 0.5, 0, 0.5], ["Sb", "3a", 0, 0, 0], ["O", "6c", 0, 0, 0.2278], ["O", "18f", 0.0263, 0.4843, 0.7512]], "relaxed_in": "r²SCAN+U (U = 2.4 eV on Ni)", "starting_structure": "a calculated one from the Alexandria database"}, "ground_state": {"method": "r²SCAN+U", "program": "dft", "energy_above_hull_meV_per_atom": 7, "magnetic_order": "ferromagnetic"}, "notes_on_the_results": {"notes": ["The anisotropy is not settled, since in a self-consistent run the spins cant by 31°, so that the order is no longer collinear. The finest k-mesh has 125 points, with a smearing of 0.05 eV."]}, "run_times": {"this_calculation": ["r²SCAN single point with force-theorem magnetic anisotropy, stopped by an error (14 atoms, 5×5×5 k-mesh, spin-polarised): 19 s on 16 vCPUs (Intel Xeon).", "r²SCAN single point (14 atoms, 5×5×5 k-mesh, spin-polarised): 28 s on 4 vCPUs (AMD EPYC).", "pymatgen, Ewald sums of magnetic dipoles: 1 s on 4 vCPUs (AMD EPYC).", "r²SCAN+SOC single point, 3 runs (14 atoms, 5×5×5 k-mesh): 62 s to 17 min each on 16 vCPUs (Intel Xeon), summing to 20 min.", "Together these used 5.5 vCPU-hours."]}}